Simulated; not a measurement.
{"formula": "Ba3Zn2Ge2", "space_group": "C2/m", "property": "electric field gradients and quadrupole couplings", "method": {"name": "r²SCAN", "program": "dft", "known_error": "In our tests on 74 crystals, 83 quadrupole couplings of various elements lay typically 10% from the measured ones, and within 25% four times in five, though small ones can be far off."}, "notes": ["The gradients are for atoms at rest. Vzz is the tensor's principal value of largest size. A coupling is the size of eQVzz/h, for the isotope's tabulated quadrupole moment Q (Stone, IAEA, INDC(NDS)-0833, 2021). A site's number counts its element's sites in the structure's order."], "caution": "Some of these results are doubtful; see the notes after them.", "structure": {"cell": {"a": 12.253, "b": 4.939, "c": 7.824, "beta": 112.59}, "sites": [["Ba", "2a", 0, 0, 0], ["Ba", "4i", 0.1735, 0, 0.6206], ["Zn", "4i", 0.305, 0, 0.0771], ["Ge", "4i", 0.4852, 0, 0.6593]], "relaxed_in": "r²SCAN", "starting_structure": "a calculated one from the Alexandria database"}, "values": {"sites": {"Ba1": {"Vzz_1e21_V_per_m2": -7.63, "asymmetry": 0.14, "isotope": "137Ba", "quadrupole_coupling_size_MHz": 43.5, "highest_NQR_line_MHz": 21.8}, "Ba2": {"Vzz_1e21_V_per_m2": 4.66, "asymmetry": 0.67, "isotope": "137Ba", "quadrupole_coupling_size_MHz": 26.6, "highest_NQR_line_MHz": 14.2}, "Zn": {"Vzz_1e21_V_per_m2": 9.99, "asymmetry": 0.42, "Vzz_axis": "at 85° to its shortest bond (to Ge)", "isotope": "67Zn", "quadrupole_coupling_size_MHz": 29.5, "highest_NQR_line_MHz": 8.57}, "Ge": {"Vzz_1e21_V_per_m2": 10.5, "asymmetry": 0.56, "isotope": "73Ge", "quadrupole_coupling_size_MHz": 49.9, "highest_NQR_line_MHz": 8.09}}}, "ground_state": {"method": "r²SCAN", "program": "dft", "energy_above_hull_meV_per_atom": 88, "magnetic_order": "none"}, "notes_on_the_results": {"notes": ["At Ba1, Ba2 and Ge, a coarser mesh of k-points may change the gradient by up to a quarter, or by 0.04 × 10²¹ V/m² where it is small."]}, "run_times": {"this_property": ["r²SCAN single point with electric field gradients, 2 runs (7 atoms): 18 s (864 k-points) and 40 s (1,944 k-points) on 16 vCPUs (AMD EPYC)."]}}